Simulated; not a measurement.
{"formula": "LaMnS3", "space_group": "Pnma", "property": "magnetic ground state among collinear orders", "method": {"name": "r²SCAN", "program": "dft", "known_error": "On metals of V to Ni other than oxides and halides in our tests, it told rightly whether a magnet has a net moment or is an antiferromagnet in 82 of 96, made strong magnets' net moments 14% too large on average, and gave moments to 13 of 22 that have no magnetic order. Its competing phases and elements may have used one too. Put on one zero, their energies agreed within 0.13 meV per atom in nine of ten, but about one magnetic run in fifty ended in another state."}, "notes": ["The moments are spins alone, and a site's is that within a sphere whose radius is about 0.4 of its atom's shortest bond.", "A label such as S1 counts that element's sites, in the structure's order.", "r²SCAN can give a metal moments that are too large, or that the real one lacks, and can choose the wrong order."], "caution": "Some of these results are doubtful; see the notes after them.", "values": {"magnetic_order": "antiferromagnetic", "kind_of_order_is_decided_in_this_method": true, "net_moment_μB_per_formula_unit": 0.0, "site_moments_μB": {"Mn": [3.63, -3.63], "S1": [0.05, -0.05]}, "list_of_orders": [{"order": "the ground state's order (spins opposed in all of the Mn–Mn pairs at 3.45 Å, all at 5.95 Å and none at 6.47 Å)", "energy_meV_per_magnetic_atom": -0.2}, {"order": "parallel spins", "energy_meV_per_magnetic_atom": 0}, {"order": "spins opposed in all of the Mn–Mn pairs at 3.45 Å, none at 5.95 Å and half at 6.47 Å", "energy_meV_per_magnetic_atom": 7.8}, {"order": "spins opposed in half of the Mn–Mn pairs at 3.45 Å, half at 5.95 Å and half at 6.47 Å", "energy_meV_per_magnetic_atom": 18.0}]}, "structure": {"cell": {"a": 7.936, "b": 3.928, "c": 13.03}, "sites": [["La", "4c", 0.0804, 0.25, 0.1676], ["Mn", "4c", 0.3482, 0.25, 0.947], ["S", "4c", 0.2074, 0.25, 0.7897], ["S", "4c", 0.3387, 0.25, 0.5089], ["S", "4c", 0.4736, 0.25, 0.1077]], "relaxed_in": "r²SCAN", "starting_structure": "a calculated one from the Open Quantum Materials Database"}, "ground_state": {"method": "r²SCAN", "program": "dft", "energy_above_hull_meV_per_atom": 40}, "notes_on_the_results": {"notes": ["By their coarse meshes of k-points, the list's energies can be several meV off.", "Spins are opposed in all of the Mn–Mn pairs at 3.40 Å and in none at 3.93 Å. The spins form alternating (010) layers, 2.0 Å apart.", "This is the lowest state found from 12 collinear starts. The list's distances and energies, per Mn, are from rougher runs with fewer k-points, on the structure relaxed from parallel spins. With the two compared states relaxed and with the full k-points, this state lies 13.8 meV per Mn below parallel spins. The list leaves out further states, from +23 up.", "This order ends lower than in the list, after a relaxation that shifts atoms by up to 0.05 Å.", "The ground state's bands, in r²SCAN, touch or overlap only slightly, and that functional can close a real gap."]}}